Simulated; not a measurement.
{"formula": "SrZnOS", "space_group": "P6_3mc", "property": "elastic stiffness", "method": {"name": "r²SCAN, from the stresses under strains of about 1% with the atoms relaxed, at 0 K", "program": "dft", "known_error": "In our tests of r²SCAN on semiconductors and insulators without moments, the bulk modulus was typically 6% from the measured one (167 crystals), and the shear modulus 4%, mostly too high (57)."}, "notes": ["The constants are the independent ones, in Voigt's notation, with x along a and y in the plane of a and b.", "The first three moduli are a polycrystal's, as Hill's means of Reuss's and Voigt's bounds, and they give the sound speeds and the Debye temperature. The hydrostatic bulk modulus is a single crystal's, in the limit of zero pressure. The minimum conductivity is Cahill's estimate of what vibrations alone would carry in the same solid fully disordered, at high temperature, and isn't the crystal's.", "An elastically stable crystal can still have unstable vibrations.", "The remaining notes are on the crystal's structure and ground state.", "The gap in r²SCAN is typically 20 to 30% too narrow, by our tests."], "structure": {"cell": {"a": 3.911, "c": 11.575}, "sites": [["Sr", "2b", "1/3", "2/3", 0], ["Zn", "2a", 0, 0, 0.2307], ["O", "2a", 0, 0, 0.0678], ["S", "2b", "1/3", "2/3", 0.3038]], "relaxed_in": "r²SCAN", "starting_structure": "a calculated one, made by putting other elements into a structure from the Materials Project or the Crystallography Open Database and relaxing it with the learned potential PET-OMat"}, "values": {"bulk_modulus_GPa": 70.1, "shear_modulus_GPa": 33.5, "young_modulus_GPa": 86.8, "poisson_ratio": 0.29, "elastically_stable": true, "elastic_constants_GPa": {"C11": 121, "C12": 54.0, "C13": 47.3, "C33": 96.6, "C44": 35.6}, "density_g_per_cm3": 4.35, "hydrostatic_bulk_modulus_GPa": 69.5, "bulk_modulus_bounds_GPa": [69.5, 70.7], "shear_modulus_bounds_GPa": [33.4, 33.7], "universal_anisotropy_index": 0.06, "bulk_over_shear_modulus": 2.09, "young_moduli_along_x_y_z_GPa": [88.6, 88.6, 71.1], "linear_compressibilities_along_x_y_z_per_TPa": [3.95, 3.95, 6.48], "longitudinal_sound_speed_km_per_s": 5.14, "transverse_sound_speed_km_per_s": 2.78, "mean_sound_speed_km_per_s": 3.1, "debye_temperature_K": 345, "minimum_lattice_thermal_conductivity_W_per_m_K": 0.83}, "ground_state": {"method": "r²SCAN", "program": "dft", "energy_above_hull_meV_per_atom": 0, "magnetic_order": "none"}, "run_times": {"this_property": ["r²SCAN relaxation in a fixed cell for the elastic constants, 4 runs (8 atoms, 192 k-points, 4 steps): 8 to 35 s each on 4 vCPUs, summing to 86 s."]}}